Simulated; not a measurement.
{"formula": "CsNiPu2S4", "space_group": "Cmcm", "property": "relaxed structure and formation energy", "method": {"name": "r²SCAN", "program": "dft", "known_error": "On compounds of Pa to Cm in our tests, with or without rVV10, it missed over 50 measured formation enthalpies by 0.07 to 0.08 eV per atom and 147 volumes by 2.2% on average."}, "notes": ["A learned potential took the relaxation's first steps, and DFT finished it. No distortion of lower symmetry was looked for, except any that an order of spins or orbitals brings, so the crystal may be unstable against one.", "The values with spin–orbit coupling rest on a further run, with no atom moved and the spins started along c. All the others leave it out. With Pa to Cm we haven't tested the coupling's effect on the formation energy against measurement, and it can differ much between functionals and between programs.", "The hull is built from a list of measured and predicted phases of these elements, in the same method. Most of those were relaxed by a learned potential and then loosely by DFT, which in a few left the potential's cell as it was.", "In our tests the cohesive energies of 22 transition metals missed by 0.4 eV per atom on average, and a compound carries its elements' errors in proportion.", "In our tests the cohesive energies of Th to Cm missed by up to 1 eV per atom.", "The density takes Pu's mass number as 244.", "The states at the Fermi level are averaged over about 0.1 eV.", "A label such as S1 counts that element's sites, in the structure's order.", "Our list of phases has no other structure of this formula, so none was compared.", "A partly filled 5f shell has several states in r²SCAN, and a calculation can end in one that is up to 0.1 eV per atom above the lowest, with another gap and another ranking of the magnetic orders. In our tests, r²SCAN's volumes for metals with moments on plutonium ran from 6% too small to 10% too large.", "The moments on plutonium are the spins alone, without the orbital moment, which opposes the spin and is usually as large or larger. The real moments on plutonium, and their order, may be quite different, and in many such metals they vanish. With five 5f electrons plutonium's real moment is about 1 μB at most, and with six it is zero, so a larger spin here doesn't mean a larger real moment.", "Plutonium has no stable isotope, so this crystal is radioactive.", "DFT can miss strong correlation in the 5f bands of plutonium, so the real states at the Fermi level may be quite different.", "Without a U, r²SCAN can turn an insulating sulfide or selenide with moments into a metal, as r²SCAN did GaV₄S₈ in our tests, though most such metals had no gap in HSE06 either.", "r²SCAN can give a metal moments that are too large, or that the real one lacks, and can choose the wrong order."], "caution": "Some of these results are doubtful; see the notes after them.", "values": {"formation_energy_eV_per_atom": -1.724, "energy_above_hull_meV_per_atom": 1, "cohesive_energy_eV_per_atom": 4.68, "band_gap_eV": 0.0, "states_at_fermi_level_per_eV_per_atom": 0.34, "unenhanced_sommerfeld_coefficient_mJ_per_K2_per_mol_of_atoms": 0.8, "density_g_per_cm3": 6.7, "volume_Å3_per_atom": 25.03, "magnetic_order": "ferrimagnetic", "kind_of_order_is_decided_in_this_method": false, "net_moment_μB_per_formula_unit": 9.0, "formation_energy_with_spin_orbit_eV_per_atom": -1.7, "band_gap_with_spin_orbit_eV": 0.0, "states_at_fermi_level_with_spin_orbit_per_eV_per_atom": 0.36, "dimensions_of_bonding": 3, "is_polar": false, "nearest_neighbours_Å": {"Ni–S": 2.29, "Pu–S": 2.73, "Cs–S": 3.43}, "neighbours": {"Cs": "8 S (2 at 3.43, 4 at 3.48 and 2 at 3.75 Å) [1 more S at 4.39 Å]", "Ni": "4 S (2 at 2.29 and 2 at 2.30 Å) [NiS₄ tetrahedron, angles 105 to 123°]", "Pu": "6 S at 2.73 to 2.90 Å [PuS₆ octahedron, angles 82 to 99°]", "S1": "4 Pu at 2.90 Å and 2 Cs at 3.75 Å", "S2": "2 Ni at 2.30 Å (123° apart), 2 Pu at 2.73 Å and 2 Cs at 3.43 Å", "S3": "1 Ni at 2.29 Å, 3 Pu (2 at 2.75 and 1 at 2.82 Å) and 2 Cs at 3.48 Å"}, "shortest_distances_of_other_pairs_Å": {"Ni–Pu": 3.38, "Cs–Ni": 3.86}, "lowest_mixture_of_other_formulas": [{"formula": "Pu2S3", "space_group": "Pnma", "share_of_atoms": 0.417, "formation_energy_eV_per_atom": -2.167, "structure_is_by_analogy": true}, {"formula": "CsPuS2", "space_group": "R-3m", "share_of_atoms": 0.333, "formation_energy_eV_per_atom": -1.96, "structure_is_by_analogy": true}, {"formula": "Cs2Ni3S4", "space_group": "P6_3/mmc", "share_of_atoms": 0.188, "formation_energy_eV_per_atom": -0.901, "structure_is_from": "the Materials Project"}, {"formula": "Ni", "share_of_atoms": 0.062}], "energy_above_that_mixture_meV_per_atom": 1}, "structure": {"cell": {"a": 4.055, "b": 14.299, "c": 13.815}, "sites": [["Cs", "4c", 0, 0.1017, 0.25], ["Ni", "4c", 0, 0.832, 0.25], ["Pu", "8f", 0, 0.366, 0.0574], ["S", "4a", 0, 0, 0], ["S", "4c", 0, 0.4086, 0.25], ["S", "8f", 0, 0.2538, 0.6104]], "relaxed_in": "r²SCAN", "before_relaxation": {"source": "a calculated one from the Alexandria database", "left_out_as_compressed": true, "compared_with": "the relaxed cell, which is over 3% larger"}}, "notes_on_the_results": {"notes": ["Through its 4 S, Ni shares edges with 4 Pu, and corners with 2 Ni (Ni–S–Ni 123°) and 2 Pu. Through its 6 S, Pu shares edges with 2 Ni and 5 Pu, and corners with 1 Ni and 3 Pu (Pu–S–Pu 154 to 180°). That count leaves out Cs.", "The formation energy is relative to bcc Cs, ferromagnetic fcc Ni, distorted δ-Pu (not its usual form, antiferromagnetic in r²SCAN, unlike the real metal) and orthorhombic S₈.", "The magnetic order is undecided, since the lowest states are too close to rank with confidence."]}, "run_times": {"relaxation_and_ground_state": ["The learned potential PET-OMat, first guess at the structure, which DFT may not use (16 atoms): 12 s on 4 vCPUs (AMD EPYC).", "r²SCAN single point (16 atoms, 24 k-points, spin-polarised): 58 s on 4 vCPUs (AMD EPYC).", "r²SCAN single point, 24 runs (spin-polarised): from 38 s to 6.1 min (both of those: 16 atoms, 80 k-points, light settings) on 16 vCPUs, summing to 59 min.", "r²SCAN relaxation, 2 runs (spin-polarised): 5.4 min (16 atoms, 135 k-points, 7 steps) and 5.5 min (32 atoms, 48 k-points, 6 steps) on 16 vCPUs (AMD EPYC).", "r²SCAN single point with band energies, 2 runs (16 atoms, 240 k-points, spin-polarised): 99 s (bands at 124 k-points) and 1.7 min (bands at 8 k-points) on 16 vCPUs (AMD EPYC).", "r²SCAN single point with density of states (16 atoms, 81 k-points, 648-point k-mesh for the density of states, spin-polarised): 2.4 min on 16 vCPUs (Intel Xeon).", "r²SCAN+SOC single point with density of states (16 atoms, 81 k-points, 648-point k-mesh for the density of states): 9.8 min on 16 vCPUs (AMD EPYC).", "Together these used 23 vCPU-hours."]}}